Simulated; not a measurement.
{"formula": "Ge2SiAs3", "space_group": "C2/m", "property": "electronic permittivity and Born charges", "method": {"name": "HSE06 perturbation theory, with the ions held, on the structure from r²SCAN+rVV10", "program": "dft", "known_error": "In our tests of HSE06 on 19 crystals without moments, the electronic permittivity was typically 2% from the measured one, and at worst 35% too low."}, "notes": ["Those differ slightly, which adds to the error of any difference between the runs, and can by itself fail a check.", "The indices and the reflectance, at normal incidence, hold well below the gap and above the vibrations, and the polarisability is by Clausius and Mossotti's relation. A single permittivity is a mean over directions, and the single index and the reflectance follow from the mean electronic permittivity. The principal indices are listed lowest first, and the birefringence is their spread.", "Tensors have x along a and y in the plane of a and b, and a Born tensor is that of the atom at its site's listed position, with a row for each direction of the field. An element's sites are numbered in the structure's order.", "The structure's stability wasn't tested in HSE06."], "caution": "Some of these results are doubtful; see the notes after them.", "values": {"electronic_permittivity": 10.9, "refractive_index": 3.3, "principal_refractive_indices": [3.054, 3.381, 3.461], "birefringence": 0.407, "reflectance_below_the_gap": 0.287, "electronic_polarisability_Å3_per_formula_unit": 25.7, "electronic_permittivity_tensor": [[9.9, 0, 0.94], [0, 12.0, 0], [0.94, 0, 10.9]], "born_charges_e": [{"site": "Ge1", "mean": 1.08, "tensor": [[0.63, 0, 0.63], [0, 1.28, 0], [0.75, 0, 1.31]]}, {"site": "Ge2", "mean": 0.97, "tensor": [[0.58, 0, 0.68], [0, 1.56, 0], [0.44, 0, 0.76]]}, {"site": "Si", "mean": 0.95, "tensor": [[0.12, 0, 0.26], [0, 1.49, 0], [0.28, 0, 1.23]]}, {"site": "As1", "mean": -1.11, "tensor": [[-0.37, 0, -0.26], [0, -1.71, 0], [-0.16, 0, -1.25]]}, {"site": "As2", "mean": -0.79, "tensor": [[-0.21, 0, -0.76], [0, -1.33, 0], [-0.6, 0, -0.82]]}, {"site": "As3", "mean": -1.1, "tensor": [[-0.74, 0, -0.55], [0, -1.31, 0], [-0.7, 0, -1.24]]}]}, "structure": {"cell": {"a": 16.115, "b": 3.741, "c": 9.607, "beta": 104.11}, "sites": [["Ge", "4i", 0.0685, 0, 0.0895], ["Ge", "4i", 0.2598, 0, 0.7049], ["Si", "4i", 0.371, 0, 0.5799], ["As", "4i", 0.0385, 0, 0.3313], ["As", "4i", 0.3406, 0, 0.3256], ["As", "4i", 0.3428, 0, 0.9547]], "relaxed_in": "r²SCAN+rVV10", "starting_structure": "a calculated one, made by putting other elements into a structure from the Materials Project or the Crystallography Open Database and relaxing it with the learned potential PET-OMat"}, "ground_state": {"method": "r²SCAN+rVV10", "program": "dft", "energy_above_hull_meV_per_atom": 4, "magnetic_order": "none"}, "notes_on_the_results": {"notes": ["The field's first k-mesh was too coarse, so HSE06's response is from a finer one.", "Light that passes straight through the layers has indices of 3.381 and 3.461, which differ by 0.080.", "Where the gap without exact exchange is narrow or closed, as it is here, HSE06's electronic permittivity can be far off.", "The remaining notes are on the crystal's structure and ground state.", "At its size, the gap in r²SCAN+rVV10 is typically 20 to 40% too narrow, by our tests, and can be under half the real one."]}, "run_times": {"this_property": ["HSE06 single point (12 atoms, 36 k-points): 29 s on 16 vCPUs (AMD EPYC).", "HSE06 DFPT permittivity and Born charges with their ground state (12 atoms, 36 k-points): 13 min on 32 vCPUs (AMD EPYC).", "r²SCAN DFPT permittivity and Born charges with their ground state (12 atoms, 36 k-points): 96 s on 16 vCPUs (AMD EPYC).", "r²SCAN DFPT permittivity and Born charges with their ground state (12 atoms, 96 k-points, 432-point k-mesh for the density and further k-points of its own for the field's response): 2.2 min on 16 vCPUs (AMD EPYC).", "HSE06 DFPT permittivity and Born charges with their ground state (12 atoms, 144 k-points, further k-points of its own for the field's response): 18 min on 32 vCPUs (Intel Xeon).", "Together these used 17 vCPU-hours."]}}